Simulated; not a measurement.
{"formula": "AgSbO3", "space_group": "Fd-3m", "property": "relaxed structure and ground state", "method": {"name": "HSEsol", "program": "dft", "in_general": "The crystal is relaxed with density functional theory in a plane-wave PAW code, using HSEsol, a hybrid of PBEsol with a quarter of exact exchange at short range, with spin. DFT starts from a learned potential's guess (PET-MAD or PET-OMat) where that lies near the starting structure, and from the starting structure too where the guess goes far. A few collinear magnetic orders are tried wherever a moment survives, and the relaxation keeps the starting symmetry unless such an order lowers it. All this is at 0 K, for perfectly ordered crystals, without zero-point energy, spin–orbit coupling, a Hubbard U or long-range dispersion forces. Here r²SCAN relaxes each crystal first and searches its magnetic orders. HSEsol then relaxes it again on a coarser k-mesh, and its energy is corrected to the usual mesh by the change that r²SCAN shows between the two. In HSE06, where we tested it, that leaves an error of about 2 meV per atom in an insulator, and up to 20 in a metal. Where both functionals give a crystal no moments and a gap of over 0.15 eV, and r²SCAN shows that the coarser mesh displaces its structure, that is corrected in the same way.", "caveats": ["HSEsol keeps HSE06's screening length, which HSE06's authors chose partly by its agreement with 13 solids' measured band gaps, and this crystal may have been among them."]}, "structure": {"origin_choice": 2, "cell": {"a": 10.199}, "sites": [["Ag", "16c", 0, 0, 0], ["Sb", "16d", 0.5, 0.5, 0.5], ["O", "48f", 0.4259, 0.125, 0.125]], "relaxed_in": "HSEsol", "starting_structure": "a measured one from the Crystallography Open Database", "before_relaxation": {"space_group": "Fd-3m", "origin_choice": 2, "cell": {"a": 10.244}, "sites": [["Ag", "16c", 0, 0, 0], ["Sb", "16d", 0.5, 0.5, 0.5], ["O", "48f", 0.426, 0.125, 0.125]]}}, "values": {"volume_Å3_per_atom": 13.26, "density_g_per_cm3": 6.95, "formation_energy_eV_per_atom": -1.073, "band_gap_eV": 2.2, "least_direct_gap_eV": 2.2, "magnetic_order": "none"}, "measured": ["Measured at 298 K: a = 10.244 Å (Laurita et al., Inorganic Chemistry, 2013; COD 4336321). The relaxed volume is 1.3% smaller. In the measured cell, the relaxed fractional coordinates put every atom within 0.01 Å of its measured place."], "notes_on_the_results": {"notes": ["Relaxed AgSbO₃: space group Fd-3m, 20 atoms in the primitive cell, 13.26 Å³ per atom, 6.95 g/cm³", "Neighbours: Ag has 6 O at 2.54 Å. Sb has 6 O at 1.96 Å [SbO₆ octahedron, angles 85 to 95°]. O has 2 Sb at 1.96 Å (135° apart) and 2 Ag at 2.54 Å. The shortest Ag–Ag distance is 3.61 Å, Ag–Sb 3.61 Å and Sb–Sb 3.61 Å.", "Formation energy: −1.073 eV per atom, from fcc Ag (space group Fm-3m), rhombohedral Sb (space group R-3m) and O₂ molecules.", "Magnetism: no moments. No lower state with moments came from a search in r²SCAN, or from a start with high spins in HSEsol.", "r²SCAN had relaxed the crystal to 13.60 Å³ per atom.", "Band gap (HSEsol): 2.20 eV, direct, at Γ. The valence bands are as high at L, to within 0.01 eV. On this structure r²SCAN's gap is 1.12 eV, and direct."]}, "run_times": {"this_calculation": ["r²SCAN single point, 6 runs (20 atoms): from 5 s (3×3×3 k-mesh) to 12 s (6×6×6 k-mesh) on 4 vCPUs, summing to 50 s.", "r²SCAN relaxation, 2 runs (20 atoms): 9 s (4×4×4 k-mesh, 6 steps) and 9 s (5×5×5 k-mesh, 2 steps) on 4 vCPUs.", "HSEsol single point, 5 runs (20 atoms): from 34 s (4×4×4 k-mesh) to 2.3 min (3×3×3 k-mesh, spin-polarised) on 16 vCPUs, summing to 5.5 min.", "PBEsol+U single point (20 atoms, 2×2×2 k-mesh, spin-polarised): 4 s on 4 vCPUs (AMD EPYC 9R45).", "HSEsol relaxation (20 atoms, 3×3×3 k-mesh, 4 steps): 94 s on 16 vCPUs (Intel Xeon).", "r²SCAN single point with band energies, 2 runs (20 atoms, 4×4×4 k-mesh): 6 s (bands at 6 k-points) and 9 s (bands at 20 k-points) on 4 vCPUs (AMD EPYC).", "Together these used 2.0 vCPU-hours."]}}